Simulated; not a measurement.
{"material": "WTeSe on Mo₀.₅W₀.₅S₂", "family": "stacked monolayers of transition-metal dichalcogenides", "design": {"first": "Mo0.5W0.5S2", "second": "WTeSe"}, "what": "The band offsets of one monolayer on another. The barrier for an electron is the second sheet's conduction edge less the first's, and for a hole the first's valence edge less the second's. Where a sheet's two faces are of different elements, the one named last faces the other sheet. A polar sheet's free structure may be given either way up. No sheet's stability was tested. Structures are Cartesian, in Å.", "method": "Each free sheet is relaxed in r²SCAN+rVV10 within its structure type, after a rough relaxation in PBEsol. Its band edges against the vacuum are HSE06's, with r²SCAN's shift by spin–orbit coupling. A slightly strained common cell, relaxed in r²SCAN+rVV10, adds the dipole that joining makes. It stands for a twisted or incommensurate stack, on which the spacing and binding depend. The sheets' mixing of states and screening of each other are left out, as are excitons, and an alloy is one ordered cell. All is in VASP, without spin polarisation.", "check_against_measurements": {"summary": "Five measured barriers for electrons, all between dichalcogenides of Mo, W or Pt, were missed by 0.07 eV on average, and the difference between two that share a sheet by 0.13 eV, against 0.29 for predicting no change. Three are differences of excitons' energies that neglect their binding, so are probably too small (Baranowski 2017, Catanzaro 2023, Zhao 2024), one is converted from a valence offset (Li 2021, with Goryca 2019's gaps), and the only one from tunnelling spectra was missed by 0.26 eV (Zhang 2025). No polar sheet, no sheet of Zr, Hf or Pd, and no gap or binding energy was checked.", "properties": {"barrier for electrons": {"bar": "missed, with only five measured junctions and four independent changes, where it asks for six of each (their error in a change was 0.13 eV, against 0.29 for predicting none)", "least_change_taken_as_resolved": "0.3 eV"}}, "failed": {"barrier for holes": "an error in a change of 1.12 eV, against a bar of 0.35 and 1.07 for predicting no change, mostly through three doubtful measurements among nine"}}, "caution": "Some of these results are doubtful; see the notes after them.", "first": {"name": "Mo0.5W0.5S2", "formula": "MoWS4", "structure_type": "trigonal prisms, with the metals ordered in a 2×2 cell", "edges_against_the_facing_vacuum_eV": {"r2SCAN": {"valence": -6.015, "conduction": -4.175}, "HSE06": {"valence": -6.237, "conduction": -4.026}, "HSE06_with_spin_orbit_shift": {"valence": -6.098, "conduction": -4.047}}, "edges_in_this_cell's_zone": ["K", "K"], "gap_eV": 2.051, "least_direct_gap_eV": 2.051, "vacuum_rise_from_far_to_facing_side_eV": 0.0, "before_relaxing": {"symbols": ["S", "Mo", "S", "S", "Mo", "S", "S", "W", "S", "S", "W", "S"], "cell": [[6.3142, 0.0, 0.0], [-3.1571, 5.468258, 0.0], [0.0, 0.0, 17.153204]], "positions": [[-0.0, 1.822753, 7.0], [0.0, 0.0, 8.576602], [-0.0, 1.822753, 10.153204], [-1.57855, 4.556881, 7.0], [-1.57855, 2.734129, 8.576602], [-1.57855, 4.556881, 10.153204], [3.1571, 1.822753, 7.0], [3.1571, 0.0, 8.576602], [3.1571, 1.822753, 10.153204], [1.57855, 4.556881, 7.0], [1.57855, 2.734129, 8.576602], [1.57855, 4.556881, 10.153204]]}, "relaxed": {"symbols": ["S", "Mo", "S", "S", "Mo", "S", "S", "W", "S", "S", "W", "S"], "cell": [[6.349885, 0.000298, 0.0], [-3.174685, 5.498715, 0.0], [0.0, 0.0, 17.119215]], "positions": [[0.002468, 1.83433, 7.0], [0.004849, 0.0028, 8.559608], [0.002468, 1.83433, 10.119215], [-1.584874, 4.583688, 7.0], [-1.582493, 2.752157, 8.559608], [-1.584874, 4.583688, 10.119215], [3.172849, 1.831845, 7.001734], [-0.004997, 5.49583, 8.559608], [3.172849, 1.831845, 10.117481], [1.585507, 4.581203, 7.001734], [1.582345, 2.746472, 8.559608], [1.585507, 4.581203, 10.117481]]}}, "second": {"name": "WTeSe", "formula": "WTeSe", "structure_type": "trigonal prisms, like MoS₂", "edges_against_the_facing_vacuum_eV": {"r2SCAN": {"valence": -5.487, "conduction": -4.011}, "HSE06": {"valence": -5.675, "conduction": -3.876}, "HSE06_with_spin_orbit_shift": {"valence": -5.42, "conduction": -3.926}}, "edges_in_this_cell's_zone": ["K", "K"], "gap_eV": 1.493, "least_direct_gap_eV": 1.493, "vacuum_rise_from_far_to_facing_side_eV": 0.772, "before_relaxing": {"symbols": ["Se", "W", "Te"], "cell": [[3.3667, 0.0, 0.0], [-1.68335, 2.915648, 0.0], [0.0, 0.0, 17.626594]], "positions": [[-0.0, 1.943765, 7.0], [0.0, 0.0, 8.681272], [-0.0, 1.943765, 10.626594]]}, "relaxed": {"symbols": ["Se", "W", "Te"], "cell": [[3.420132, 0.0, 0.0], [-1.710066, 2.961921, 0.0], [0.0, 0.0, 17.471381]], "positions": [[-0.0, 1.974614, 7.0], [-0.0, 0.0, 8.614194], [-0.0, 1.974614, 10.471381]]}}, "alignment": "type II, with electrons in Mo₀.₅W₀.₅S₂ and holes in WTeSe, 1.39 eV apart", "barriers_from_first_into_second_eV": {"electron": 0.107, "hole": -0.665}, "stack": {"principal_strains": [[-0.0144, -0.0144], [0.0151, 0.015]], "spacing_A": 3.479, "rigid_binding_meV_per_A2": 17.71, "rise_of_second_sheet_by_the_dipole_eV": -0.013, "before_relaxing": {"symbols": ["S", "Mo", "S", "S", "Mo", "S", "S", "W", "S", "S", "W", "S", "S", "Mo", "S", "S", "Mo", "S", "S", "W", "S", "S", "W", "S", "S", "Mo", "S", "S", "Mo", "S", "S", "W", "S", "S", "W", "S", "S", "Mo", "S", "S", "Mo", "S", "S", "W", "S", "S", "W", "S", "Se", "W", "Te", "Se", "W", "Te", "Se", "W", "Te", "Se", "W", "Te", "Se", "W", "Te", "Se", "W", "Te", "Se", "W", "Te", "Se", "W", "Te", "Se", "W", "Te", "Se", "W", "Te", "Se", "W", "Te", "Se", "W", "Te", "Se", "W", "Te"], "cell": [[12.516447, 0.0, 0.0], [6.258223, 10.840165, 0.0], [0.0, 0.0, 23.929596]], "positions": [[4.693668, 4.514024, 7.0], [3.129112, 5.414564, 8.559608], [4.693668, 4.514024, 10.119215], [7.822779, 4.514024, 7.0], [6.258223, 5.414564, 8.559608], [7.822779, 4.514024, 10.119215], [3.129111, 1.809175, 7.001734], [7.822779, 2.716021, 8.559608], [3.129111, 1.809175, 10.117481], [6.258223, 1.809174, 7.001734], [4.693667, 2.716022, 8.559608], [6.258223, 1.809174, 10.117481], [10.951891, 4.514024, 7.0], [9.387335, 5.414564, 8.559608], [10.951891, 4.514024, 10.119215], [14.081003, 4.514024, 7.0], [12.516447, 5.414564, 8.559608], [14.081003, 4.514024, 10.119215], [9.387335, 1.809175, 7.001734], [14.081003, 2.716021, 8.559608], [9.387335, 1.809175, 10.117481], [12.516447, 1.809174, 7.001734], [10.951891, 2.716022, 8.559608], [12.516447, 1.809174, 10.117481], [7.822779, 9.934107, 7.0], [6.258224, 10.834646, 8.559608], [7.822779, 9.934107, 10.119215], [10.951891, 9.934106, 7.0], [9.387335, 10.834646, 8.559608], [10.951891, 9.934106, 10.119215], [6.258223, 7.229257, 7.001734], [10.951891, 8.136104, 8.559608], [6.258223, 7.229257, 10.117481], [9.387335, 7.229257, 7.001734], [7.822779, 8.136105, 8.559608], [9.387335, 7.229257, 10.117481], [14.081003, 9.934107, 7.0], [12.516447, 10.834646, 8.559608], [14.081003, 9.934107, 10.119215], [17.210115, 9.934106, 7.0], [15.645558, 10.834646, 8.559608], [17.210115, 9.934106, 10.119215], [12.516446, 7.229257, 7.001734], [17.210114, 8.136104, 8.559608], [12.516446, 7.229257, 10.117481], [15.645558, 7.229257, 7.001734], [14.081002, 8.136105, 8.559608], [15.645558, 7.229257, 10.117481], [14.270652, 8.786542, 13.458215], [15.714858, 10.176306, 15.072409], [14.270652, 8.786542, 16.929596], [13.307849, 5.451106, 13.458215], [14.752054, 6.840871, 15.072409], [13.307849, 5.451106, 16.929596], [12.345045, 2.115671, 13.458215], [13.789251, 3.505435, 15.072409], [12.345045, 2.115671, 16.929596], [10.90084, 7.952683, 13.458215], [12.345045, 9.342447, 15.072409], [10.90084, 7.952683, 16.929596], [9.938036, 4.617247, 13.458215], [11.382241, 6.007012, 15.072409], [9.938036, 4.617247, 16.929596], [8.975233, 1.281812, 13.458215], [10.419438, 2.671577, 15.072409], [8.975233, 1.281812, 16.929596], [7.531027, 7.118824, 13.458215], [8.975232, 8.508589, 15.072409], [7.531027, 7.118824, 16.929596], [6.568223, 3.783388, 13.458215], [8.012429, 5.173153, 15.072409], [6.568223, 3.783388, 16.929596], [5.60542, 0.447953, 13.458215], [7.049625, 1.837718, 15.072409], [5.60542, 0.447953, 16.929596], [4.161214, 6.284965, 13.458215], [5.60542, 7.67473, 15.072409], [4.161214, 6.284965, 16.929596], [3.198411, 2.94953, 13.458215], [4.642616, 4.339294, 15.072409], [3.198411, 2.94953, 16.929596], [8.49383, 10.454259, 13.458215], [3.679813, 1.003859, 15.072409], [8.49383, 10.454259, 16.929596], [17.640465, 9.6204, 13.458215], [0.31, 0.17, 15.072409], [17.640465, 9.6204, 16.929596]]}, "relaxed": {"symbols": ["S", "Mo", "S", "S", "Mo", "S", "S", "W", "S", "S", "W", "S", "S", "Mo", "S", "S", "Mo", "S", "S", "W", "S", "S", "W", "S", "S", "Mo", "S", "S", "Mo", "S", "S", "W", "S", "S", "W", "S", "S", "Mo", "S", "S", "Mo", "S", "S", "W", "S", "S", "W", "S", "Se", "W", "Te", "Se", "W", "Te", "Se", "W", "Te", "Se", "W", "Te", "Se", "W", "Te", "Se", "W", "Te", "Se", "W", "Te", "Se", "W", "Te", "Se", "W", "Te", "Se", "W", "Te", "Se", "W", "Te", "Se", "W", "Te", "Se", "W", "Te"], "cell": [[12.516447, 0.0, 0.0], [6.258223, 10.840165, 0.0], [0.0, 0.0, 24.0671]], "positions": [[4.693285, 4.515862, 7.003239], [3.129542, 5.415155, 8.579545], [4.694428, 4.514027, 10.158383], [7.823147, 4.516426, 7.002665], [6.257941, 5.415197, 8.579332], [7.824311, 4.516356, 10.156476], [3.129783, 1.80757, 7.003744], [7.82249, 2.716995, 8.577506], [3.128721, 1.803093, 10.152229], [6.257937, 1.807216, 7.004092], [4.693825, 2.715179, 8.57934], [6.259475, 1.810244, 10.15512], [10.951769, 4.51676, 7.001398], [9.388394, 5.415289, 8.578842], [10.958006, 4.514696, 10.152323], [14.082095, 4.516155, 7.001991], [12.518227, 5.415593, 8.577355], [14.082177, 4.51209, 10.154398], [9.38689, 1.808591, 7.002217], [14.082206, 2.714533, 8.575838], [9.390562, 1.811442, 10.146182], [12.516977, 1.807028, 7.001014], [10.953775, 2.716347, 8.573863], [12.517732, 1.805208, 10.142685], [7.822555, 9.935022, 7.000938], [6.25759, 10.83395, 8.57322], [7.819819, 9.932134, 10.150039], [10.952399, 9.935684, 7.002824], [9.386892, 10.83383, 8.57692], [10.949456, 9.933565, 10.15723], [6.257901, 7.22743, 7.004066], [10.951698, 8.135176, 8.579008], [6.254666, 7.228755, 10.153313], [9.387561, 7.226855, 7.004142], [7.822088, 8.134108, 8.577585], [9.387172, 7.228224, 10.1556], [14.079684, 9.936092, 7.001857], [12.515567, 10.83602, 8.578989], [14.081128, 9.939172, 10.153888], [17.209982, 9.93552, 7.0], [15.644379, 10.836955, 8.574057], [17.205408, 9.938005, 10.14632], [12.516451, 7.228216, 7.004683], [17.208381, 8.135745, 8.576757], [12.517211, 7.228176, 10.15603], [15.645041, 7.226856, 7.00385], [14.080538, 8.136662, 8.578454], [15.643172, 7.2311, 10.154452], [14.271042, 8.782493, 13.630473], [15.714614, 10.174614, 15.229847], [14.270631, 8.786287, 17.066294], [13.305626, 5.453184, 13.629725], [14.752229, 6.840415, 15.228295], [13.30788, 5.45119, 17.066288], [12.34368, 2.118134, 13.637912], [13.789627, 3.507231, 15.22934], [12.344947, 2.115696, 17.067081], [10.901009, 7.95331, 13.627956], [12.34467, 9.342756, 15.227695], [10.900917, 7.952669, 17.065829], [9.933194, 4.618206, 13.631793], [11.381982, 6.007274, 15.228561], [9.938029, 4.617205, 17.066751], [8.972377, 1.278838, 13.635141], [10.417533, 2.672091, 15.230111], [8.975095, 1.281575, 17.067043], [7.533616, 7.118266, 13.629476], [8.975786, 8.50776, 15.228494], [7.531018, 7.118605, 17.066525], [6.566334, 3.782917, 13.628878], [8.011727, 5.172605, 15.2291], [6.568507, 3.783017, 17.066813], [5.605475, 0.447565, 13.628486], [7.047884, 1.837049, 15.229018], [5.605205, 0.447918, 17.066192], [4.163044, 6.282903, 13.629597], [5.607252, 7.673461, 15.229419], [4.161154, 6.285255, 17.06668], [3.199469, 2.953667, 13.630694], [4.643229, 4.339469, 15.230551], [3.198342, 2.949389, 17.066851], [8.498098, 10.457161, 13.633552], [3.680561, 1.004912, 15.228762], [8.494008, 10.454221, 17.066712], [17.643604, 9.617069, 13.636456], [0.311477, 0.170406, 15.230269], [17.640627, 9.620501, 17.0671]]}}, "notes_on_the_results": {"warnings": ["One barrier is too near zero for this method to settle the type of alignment."]}, "run_times": ["r²SCAN+rVV10 relaxation of a free sheet in VASP, on 5×5 k-points (12 atoms): 887 s on 16 vCPUs (AMD EPYC).", "r²SCAN and HSE06 bands of a free sheet in VASP, on 6×6 k-points (12 atoms): 373 s on 60 vCPUs (Intel Xeon).", "r²SCAN bands of a free sheet with spin–orbit coupling in VASP, on 6×6 k-points (12 atoms): 262 s on 60 vCPUs (Intel Xeon).", "r²SCAN+rVV10 relaxation of a free sheet in VASP, on 9×9 k-points (3 atoms): 325 s on 16 vCPUs (Intel Xeon).", "r²SCAN and HSE06 bands of a free sheet in VASP, on 18×18 k-points (3 atoms): 241 s on 16 vCPUs (Intel Xeon).", "r²SCAN bands of a free sheet with spin–orbit coupling in VASP, on 36×36 k-points (3 atoms): 333 s on 16 vCPUs (AMD EPYC).", "r²SCAN+rVV10 search for the stack's spacing in VASP, on 2×2 k-points (87 atoms): 1,965 s on 60 vCPUs (Intel Xeon).", "r²SCAN+rVV10 relaxation of the stack in VASP, on 2×2 k-points (87 atoms): 3,438 s on 60 vCPUs (Intel Xeon).", "r²SCAN+rVV10 energy and dipole of the stack in VASP, on 2×2 k-points (87 atoms): 888 s on 60 vCPUs (AMD EPYC).", "r²SCAN+rVV10 energy and dipole of the stack's lower sheet in VASP, on 2×2 k-points (48 atoms): 944 s on 60 vCPUs (AMD EPYC).", "r²SCAN+rVV10 energy and dipole of the stack's upper sheet in VASP, on 2×2 k-points (39 atoms): 497 s on 60 vCPUs (AMD EPYC)."]}